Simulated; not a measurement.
{"formula": "C6O10N10F2", "space_group": "P2_1/c", "property": "pair of antisites", "of": {"defect": "F and O on each other's sites", "charge": 0}, "method": {"name": "r²SCAN+rVV10 supercell, relaxed in a fixed cell", "program": "dft", "known_error": "It wasn't checked against measurement; in seven tests a larger cell changed it by up to 0.34 eV, and may change it by more where the two atoms aren't neighbours or leave their sites."}, "notes": ["Two nearby atoms of unlike elements, from among F and O, were exchanged in a supercell of 112 atoms that repeats every 10.4 Å, and all atoms were relaxed in the fixed cell.", "Only the neutral defect was calculated, though in a crystal with a gap a charged one may cost less.", "An element's sites are numbered in the order in which the structure lists them.", "The remaining notes are on the crystal's structure and ground state.", "In a crystal of molecules, the gap in r²SCAN+rVV10 was typically 35 to 45% narrower than by G₀W₀ in our tests."], "structure": {"cell": {"a": 7.106, "b": 7.616, "c": 14.173, "beta": 118.44}, "sites": [["C", "4e", 0.1989, 0.138, 0.0081], ["C", "4e", 0.2331, 0.2422, 0.6908], ["C", "4e", 0.2761, 0.2463, 0.5982], ["O", "4e", 0.0645, 0.7098, 0.7813], ["O", "4e", 0.0718, 0.5762, 0.9191], ["O", "4e", 0.3355, 0.5391, 0.269], ["O", "4e", 0.4335, 0.1915, 0.5064], ["O", "4e", 0.4395, 0.6761, 0.6585], ["N", "4e", 0.0072, 0.1691, 0.6599], ["N", "4e", 0.049, 0.0045, 0.973], ["N", "4e", 0.3003, 0.1746, 0.9537], ["N", "4e", 0.3932, 0.1119, 0.7766], ["N", "4e", 0.4189, 0.1431, 0.5955], ["F", "4e", 0.2566, 0.1048, 0.2386]], "relaxed_in": "r²SCAN+rVV10", "starting_structure": "a measured one from the Crystallography Open Database"}, "values": {"energy_to_exchange_two_nearby_atoms_eV": 0.32}, "ground_state": {"method": "r²SCAN+rVV10", "program": "dft", "energy_above_hull_meV_per_atom": 909, "magnetic_order": "none"}, "notes_on_the_results": {"notes": ["The cheapest pair is F–O1 (2.58 Å), whose exchange takes 0.32 eV.", "The mean distance to the atoms that were nearest to each site goes from 1.32 to 1.18 Å with O on F's site and from 1.21 to 1.54 Å with F on O1's site. The distances that shorten by 0.4 Å or more, to under 3.6 Å, are 1 C–O from 3.29 to 2.76 Å, 1 N–O from 3.39 to 2.95 Å, 1 C–N from 3.75 to 3.17 Å, 1 C–O from 3.73 to 3.18 Å, 1 O–O from 3.76 to 3.00 Å, 1 F–O from 3.66 to 2.82 Å and 4 more, which may include new bonds. Besides, 1 C, 1 O and 1 N move by 0.7 to 1.1 Å.", "The crystal's gap in r²SCAN+rVV10 is 2.54 eV, and the swap leaves no level deep in it, and no free electrons or holes. Its empty levels lie down to about 0.1 eV under the conduction band, and its filled levels lie up to about 0.2 eV above the valence band.", "A learned potential (PET-OMat) finds the crystal itself ready to distort, which may be its own error, so DFT started from the undistorted crystal. Other minima weren't looked for, and one may be lower. Also relaxed: F–O2 (3.37 Å), 0.01 eV higher; F–O3 (3.35 Å), 0.03 eV higher; F–O5 (2.56 Å), 0.18 eV higher; F–O1 (2.96 Å), 1.49 eV higher; F–O2 (3.66 Å), 1.51 eV higher; F–O3 (2.99 Å), 2.31 eV higher; F–O4 (3.45 Å), 2.70 eV higher; F–O4 (3.93 Å), 2.78 eV higher. The relaxation kept any symmetry that the pair has, which may be all that stops its atoms from going back."]}, "run_times": {"this_property": ["The learned potential PET-OMat, relaxations of a supercell with an antisite pair (112 atoms, 9 defect positions): 3.0 min on 16 vCPUs (AMD EPYC).", "r²SCAN+rVV10 relaxation in a fixed cell, 13 runs (112 atoms, 4 k-points): from 6.8 min (10 steps) to 47 min (22 steps) on 16 vCPUs, summing to 3.5 h.", "r²SCAN+rVV10 single point, 23 runs: from 9 s (56 atoms, 8 k-points) to 5.0 min (112 atoms, 4 k-points, spin-polarised) on 16 vCPUs, summing to 51 min.", "Together these used 71 vCPU-hours.", "Its runs, timed or not, include those on the perfect crystal."]}}